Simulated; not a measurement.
{"formula": "SrAg2S2", "space_group": "I4_1/amd", "property": "band gap", "method": {"name": "HSE06, without phonons or spin–orbit coupling, but for the values that name the coupling", "program": "dft", "known_error": "In our tests on 80 compounds of Cu or Ag, HSE06 missed the measured gap by 0.35 eV on average, and was usually too narrow."}, "values": {"band_gap_eV": 3.03, "gap_type": "direct", "valence_top_at": "Γ", "conduction_bottom_at": "Γ", "least_direct_gap_eV": 3.03, "band_gap_with_spin_orbit_eV": 2.99}, "structure": {"origin_choice": 2, "cell": {"a": 6.1, "c": 12.837}, "sites": [["Ag", "8c", 0, 0, 0], ["Sr", "4b", 0, 0.25, 0.375], ["S", "8e", 0, 0.25, 0.1432]], "relaxed_in": "r²SCAN", "starting_structure": "a calculated one, made by putting other elements into a structure from the Materials Project or the Crystallography Open Database and relaxing it with the learned potential PET-OMat"}, "ground_state": {"method": "r²SCAN", "program": "dft", "energy_above_hull_meV_per_atom": 5, "band_gap_eV": 2.49, "magnetic_order": "none"}, "notes_on_the_results": {"notes": ["The gap with spin–orbit coupling is HSE06's, less the 0.04 eV that the coupling takes from the gap in r²SCAN on this structure."]}, "run_times": {"this_property": ["HSE06 single point with band energies (10 atoms, 75 k-points, bands at 7 k-points): 22 s on 16 vCPUs (AMD EPYC).", "r²SCAN+SOC single point with band energies (10 atoms, 36 k-points, with a search for the band edges over many further k-points): 10 s on 16 vCPUs (AMD EPYC).", "Together these used 8.5 vCPU-minutes.", "Of these, the runs added for a study of the band edges with spin–orbit coupling (methods run: r²SCAN+SOC) used 2.7 vCPU-minutes.", "A calculation may also rest on runs that weren't added for it."]}}